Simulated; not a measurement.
{"material": "amorphous SiO₂/largely crystalline HfO₂ with an oxide layer of 50% Ce and 50% Gd", "family": "dipole layers between amorphous silica and largely crystalline hafnia", "design": {"dopant": "Ce", "codopant": "Gd", "share": 50}, "added_cations_1e14_per_cm2": {"Ce": 3.63, "Gd": 3.63}, "method": "Learned potentials made this structure. NEP89 quenched the two films, and PET-MAD relaxed them, and then, with every mass set to 25 u, melted the middle of the stack at 5000 K, held it at 3200 K for 4.5 ps, cooled it to 1400 K in 9 ps and then to 100 K, and relaxed it. r²SCAN in VASP at 420 eV (PAW, Γ point, dipole correction) then relaxed it for up to 12 steps, towards 0.12 eV/Å. Atoms tagged 0 stayed where the potentials put them, and those tagged 2 moved as one body. A threshold shift is the vacuum step of a blank, which is the same stack with a layer of HfO₂, less this stack's. The learned potential is poor for open 4f shells, so it melted Y in place of Gd, and only the DFT relaxation tells the two apart. There Gd is trivalent, with its 4f electrons held in the core, so their levels are left out of the gap. Our DFT code has no PAW file of Eu, Gd or Yb with 4f in the core, so VASP calculated these cells. The undoped ones are our DFT code's.", "check_against_measurements": "This method missed its check: for six elements, differences between mean shifts were 0.32 V off, where 0.25 was allowed and predicting no change gives 0.44. That supports a large change's direction, and not its size. The other quantities are unchecked. No measured shift was compared for Ce. Measured with Gd alone, in other stacks: about −0.35 V from a cap of unknown dose, though +0.11 V without the gate's silicon overlayer (Caraveo-Frescas et al., Applied Physics Letters, 2012).", "limits": "There is no silicon channel, gate metal or fixed charge, and the layer was put at the interface by hand. The potentials have no explicit long-range electrostatics. PET-MAD's energies favour large dipoles more than r²SCAN's do, so it probably exaggerates differences between layers. The slab's free faces can set its gap. The melt's height is fixed by an assumed volume for each oxide, which the added thickness mostly repeats.", "note": "This is one small glass. Its step scatters from glass to glass by 0.6 to 1.2 V, depending on the layer, so only the mean of many is a prediction. A state's shares are of its weight inside VASP's PAW spheres, and another division would give other shares.", "zero_of_the_shifts": "The blank only adds HfO₂ to HfO₂, which should shift nothing, yet its vacuum step lies 0.26 ± 0.05 V from that of the stack with no layer, for an unknown cause. So the zero of these shifts is unsure by about that much, and those from the blank were mostly more negative than the measured ones.", "threshold_shift_of_all_cells_V": {"mean": -0.372, "standard_error": 0.061, "cells": 125, "mean_from_the_stack_with_no_layer": -0.116}, "r2SCAN": {"vacuum_step_hafnia_less_silica_eV": -1.142, "slab_gap_eV": 1.176, "highest_filled_state_shares": {"Si": 0.0, "O": 0.94, "Hf": 0.06, "Gd": 0.0, "Ce": 0.0}, "lowest_empty_state_shares": {"Si": 0.0, "O": 0.01, "Hf": 0.0, "Gd": 0.0, "Ce": 0.99}, "threshold_shift_V": -0.463, "largest_force_left_eV_per_angstrom": 0.115, "dopants": {"Ce": {"effective_coordination_number": 4.38, "oxygen_bond_angstrom": 2.203, "share_of_its_oxygens_on_Si": 0.31, "share_of_its_oxygens_on_Hf": 0.62}, "Gd": {"effective_coordination_number": 5.09, "oxygen_bond_angstrom": 2.291, "share_of_its_oxygens_on_Si": 0.28, "share_of_its_oxygens_on_Hf": 0.72}}, "Si_O_Si_bridges": 42, "oxygens_on_one_Si": 12, "O_O_bonds": 0}, "structure_from_the_learned_potentials": {"cell_angstrom": [10.5, 10.5, 30.0], "elements": "Si Si O O Si O O Si O Si Si Si O O O O Si Si O O O O Si O O O O O Si O Si O O O O O Si O Si O Si O O O O O O O O O Si O Si Si Si Si O Si O O O O O Si Si O O O O O O Si O Hf O Hf O O O O O O O O O Hf O Hf Hf O O O O O O Hf Hf O Hf Hf O O O O O O Hf Hf O Hf Hf Hf O O Hf O Hf O O Hf O Hf O O Hf Hf O Hf O O O O O O Hf O O O O Hf O Hf O O O O O O Gd Ce O O Gd Gd O O O Gd Ce Ce O Ce O O O O", "tags": "0110000100011010001011010101101001010110101110000001011100011110110101012221211111212112122112121111211222211121222122222222121122211122112211111111111111111111111111", "positions_angstrom": [[4.136, 7.156, 6.632], [9.36, 3.315, 15.243], [7.61, 3.678, 11.511], [8.192, 3.64, 8.95], [0.783, 10.255, 6.284], [3.46, 0.611, 9.316], [5.888, 6.121, 8.85], [4.039, 5.982, 12.49], [10.328, 5.417, 8.228], [1.398, 2.364, 6.777], [1.23, 7.497, 6.203], [6.408, 6.441, 14.402], [9.55, 9.992, 12.333], [1.045, 3.868, 6.353], [1.738, 3.007, 13.849], [9.166, 0.664, 9.149], [3.33, 0.616, 7.708], [4.938, 7.411, 9.247], [6.351, 2.397, 13.258], [4.761, 0.127, 7.169], [9.13, 7.139, 17.306], [0.975, 0.274, 17.288], [5.347, 4.935, 7.828], [5.202, 2.676, 10.796], [4.253, 4.158, 8.737], [4.878, 8.568, 17.826], [7.31, 9.97, 7.385], [1.371, 6.541, 10.17], [0.592, 10.276, 11.994], [4.71, 5.647, 6.512], [8.764, 3.931, 10.42], [0.608, 2.029, 8.158], [0.932, 1.259, 5.648], [10.018, 2.907, 10.483], [3.703, 7.352, 8.19], [4.597, 5.245, 11.146], [5.804, 9.42, 7.453], [2.75, 3.47, 11.104], [9.115, 7.024, 11.155], [8.168, 1.87, 7.003], [10.432, 1.595, 9.605], [9.794, 10.191, 6.88], [8.837, 3.198, 13.709], [1.486, 0.214, 13.265], [2.622, 6.788, 12.452], [0.265, 6.257, 5.759], [1.03, 7.616, 7.832], [5.348, 8.243, 6.385], [2.071, 10.156, 7.302], [5.714, 8.797, 8.957], [7.937, 3.423, 7.376], [3.514, 4.622, 13.348], [8.584, 0.428, 7.627], [2.888, 3.208, 12.729], [4.187, 3.874, 10.356], [1.392, 7.33, 11.587], [6.418, 3.913, 7.2], [10.377, 4.962, 6.666], [2.784, 7.264, 5.775], [4.347, 7.759, 10.702], [0.812, 0.742, 10.676], [9.172, 5.445, 10.774], [6.834, 4.952, 13.838], [0.256, 6.779, 8.997], [5.337, 1.773, 12.162], [10.349, 4.624, 15.318], [2.973, 2.084, 7.079], [9.596, 7.657, 9.707], [0.846, 8.879, 5.432], [10.394, 7.16, 12.25], [8.918, 4.305, 6.422], [7.41, 3.627, 13.114], [3.541, 0.343, 24.503], [10.161, 7.34, 23.04], [6.027, 2.091, 22.74], [7.874, 3.838, 18.063], [6.025, 5.59, 22.747], [9.672, 7.517, 20.571], [5.178, 4.091, 20.888], [8.9, 1.993, 18.315], [9.889, 4.788, 18.449], [9.92, 9.409, 15.497], [0.776, 9.089, 22.748], [6.399, 10.123, 14.536], [0.774, 5.592, 22.753], [10.477, 6.709, 18.853], [4.129, 5.746, 18.397], [2.248, 2.092, 24.132], [1.906, 4.561, 15.24], [8.79, 3.84, 24.508], [8.75, 2.096, 22.544], [7.618, 3.346, 20.187], [7.578, 0.709, 20.396], [3.503, 2.098, 22.548], [9.68, 9.584, 18.716], [10.161, 3.841, 23.037], [5.943, 1.89, 20.046], [1.778, 3.72, 17.14], [1.053, 10.374, 19.23], [9.281, 2.021, 20.367], [6.026, 9.09, 22.745], [5.8, 6.693, 15.887], [10.251, 3.71, 20.887], [3.502, 9.089, 22.551], [3.539, 3.84, 24.506], [8.748, 5.59, 22.552], [2.247, 5.59, 24.137], [4.688, 9.179, 19.816], [7.74, 7.409, 14.37], [3.628, 5.451, 20.278], [2.247, 9.089, 24.135], [8.516, 9.29, 20.427], [8.79, 0.343, 24.498], [8.788, 7.341, 24.51], [7.496, 9.089, 24.133], [4.699, 7.205, 20.794], [10.164, 0.341, 23.031], [6.348, 3.839, 24.558], [3.498, 5.59, 22.55], [7.498, 2.092, 24.128], [3.538, 7.34, 24.505], [4.914, 0.341, 23.034], [6.351, 0.343, 24.558], [1.098, 3.839, 24.564], [1.08, 3.769, 19.129], [7.496, 5.589, 24.135], [1.598, 5.676, 19.824], [3.971, 3.668, 17.528], [1.101, 0.342, 24.558], [1.098, 7.343, 24.568], [6.348, 7.341, 24.56], [3.805, 1.91, 16.369], [4.942, 0.366, 20.979], [5.256, 0.547, 18.637], [4.91, 3.84, 23.033], [8.75, 9.087, 22.55], [0.829, 1.82, 19.512], [5.895, 3.069, 18.188], [0.776, 2.092, 22.745], [4.911, 7.338, 23.034], [9.951, 1.85, 15.675], [9.308, 0.267, 16.944], [1.756, 6.55, 15.13], [10.128, 0.178, 20.933], [7.783, 7.711, 11.653], [1.277, 7.433, 17.572], [3.733, 4.929, 16.011], [2.728, 9.44, 19.585], [3.785, 9.83, 10.914], [5.3, 0.136, 16.538], [5.148, 6.802, 13.348], [6.87, 8.469, 19.738], [3.478, 7.13, 16.721], [6.957, 7.638, 17.582], [5.607, 0.222, 11.828], [3.842, 1.882, 12.863], [3.114, 3.542, 19.4], [7.136, 5.417, 20.762], [10.227, 7.342, 15.514], [1.966, 0.764, 15.345], [7.234, 5.665, 18.667], [7.538, 9.386, 13.101], [3.359, 9.756, 15.727], [8.055, 3.676, 16.136], [1.567, 8.964, 11.429], [7.467, 9.964, 17.036]]}, "structure_after_r2SCAN": {"cell_angstrom": [10.5, 10.5, 30.0], "elements": "Si Si O O Si O O Si O Si Si Si O O O O Si Si O O O O Si O O O O O Si O Si O O O O O Si O Si O Si O O O O O O O O O Si O Si Si Si Si O Si O O O O O Si Si O O O O O O Si O Hf O Hf O O O O O O O O O Hf O Hf Hf O O O O O O Hf Hf O Hf Hf O O O O O O Hf Hf O Hf Hf Hf O O Hf O Hf O O Hf O Hf O O Hf Hf O Hf O O O O O O Hf O O O O Hf O Hf O O O O O O Gd Ce O O Gd Gd O O O Gd Ce Ce O Ce O O O O", "tags": "0110000100011010001011010101101001010110101110000001011100011110110101012221211111212112122112121111211222211121222122222222121122211122112211111111111111111111111111", "positions_angstrom": [[4.136, 7.156, 6.632], [9.394, 3.001, 15.12], [7.618, 3.532, 11.46], [8.192, 3.64, 8.95], [0.783, 10.255, 6.284], [3.46, 0.611, 9.316], [5.888, 6.121, 8.85], [3.982, 5.788, 12.475], [10.328, 5.417, 8.228], [1.398, 2.364, 6.777], [1.23, 7.497, 6.203], [6.398, 6.236, 14.33], [9.536, 9.862, 12.267], [1.045, 3.868, 6.353], [1.75, 2.696, 13.729], [9.166, 0.664, 9.149], [3.33, 0.616, 7.708], [4.938, 7.411, 9.247], [6.315, 2.284, 13.203], [4.761, 0.127, 7.169], [9.192, 6.81, 17.151], [0.976, -0.033, 17.207], [5.347, 4.935, 7.828], [5.251, 2.604, 10.71], [4.253, 4.158, 8.737], [4.893, 8.268, 17.666], [7.31, 9.97, 7.385], [1.358, 6.426, 10.148], [0.573, 10.127, 11.911], [4.71, 5.647, 6.512], [8.786, 3.856, 10.41], [0.608, 2.029, 8.158], [0.932, 1.259, 5.648], [10.059, 2.861, 10.483], [3.703, 7.352, 8.19], [4.564, 5.136, 11.119], [5.804, 9.42, 7.453], [2.749, 3.296, 10.998], [9.114, 6.924, 11.17], [8.168, 1.87, 7.003], [10.456, 1.557, 9.594], [9.794, 10.191, 6.88], [8.864, 2.909, 13.584], [1.525, -0.008, 13.164], [2.607, 6.652, 12.434], [0.265, 6.257, 5.759], [1.03, 7.616, 7.832], [5.348, 8.243, 6.385], [2.071, 10.156, 7.302], [5.714, 8.797, 8.957], [7.937, 3.423, 7.376], [3.447, 4.386, 13.254], [8.584, 0.428, 7.627], [2.876, 2.952, 12.6], [4.19, 3.77, 10.306], [1.383, 7.199, 11.565], [6.418, 3.913, 7.2], [10.377, 4.962, 6.666], [2.784, 7.264, 5.775], [4.341, 7.74, 10.705], [0.819, 0.65, 10.643], [9.168, 5.36, 10.798], [6.963, 4.806, 13.775], [0.256, 6.779, 8.997], [5.403, 1.649, 12.03], [10.384, 4.301, 15.204], [2.973, 2.084, 7.079], [9.596, 7.614, 9.751], [0.846, 8.879, 5.432], [10.396, 7.034, 12.272], [8.918, 4.305, 6.422], [7.444, 3.447, 13.056], [3.518, -0.013, 24.312], [10.138, 6.984, 22.849], [6.004, 1.735, 22.549], [7.847, 3.488, 17.91], [6.002, 5.234, 22.556], [9.629, 7.159, 20.366], [5.164, 3.732, 20.708], [8.899, 1.65, 18.15], [9.892, 4.423, 18.284], [10.038, 9.155, 15.402], [0.753, 8.733, 22.556], [6.158, 9.902, 14.368], [0.75, 5.235, 22.562], [10.479, 6.315, 18.706], [4.135, 5.35, 18.264], [2.225, 1.735, 23.941], [1.927, 4.222, 15.127], [8.766, 3.483, 24.317], [8.727, 1.74, 22.353], [7.614, 3.014, 20.001], [7.574, 0.367, 20.219], [3.48, 1.742, 22.357], [9.654, 9.269, 18.554], [10.138, 3.484, 22.846], [5.935, 1.551, 19.903], [1.792, 3.352, 17.001], [1.038, 10.029, 19.128], [9.259, 1.685, 20.21], [6.003, 8.734, 22.553], [5.77, 6.341, 15.819], [10.24, 3.369, 20.712], [3.478, 8.732, 22.36], [3.516, 3.484, 24.315], [8.724, 5.234, 22.36], [2.224, 5.233, 23.945], [4.701, 8.852, 19.647], [7.625, 7.326, 14.357], [3.609, 5.083, 20.136], [2.224, 8.733, 23.944], [8.501, 8.957, 20.26], [8.766, -0.013, 24.307], [8.765, 6.984, 24.319], [7.473, 8.733, 23.941], [4.707, 6.835, 20.611], [10.141, -0.015, 22.84], [6.325, 3.483, 24.366], [3.475, 5.234, 22.359], [7.475, 1.735, 23.937], [3.515, 6.984, 24.314], [4.891, -0.015, 22.842], [6.328, -0.014, 24.367], [1.075, 3.483, 24.373], [1.072, 3.401, 18.981], [7.473, 5.233, 23.944], [1.596, 5.326, 19.643], [3.961, 3.316, 17.413], [1.078, -0.015, 24.367], [1.075, 6.986, 24.376], [6.325, 6.985, 24.369], [3.779, 1.559, 16.233], [4.944, 0.017, 20.806], [5.272, 0.214, 18.502], [4.887, 3.484, 22.841], [8.727, 8.73, 22.358], [0.803, 1.47, 19.372], [5.882, 2.728, 18.026], [0.753, 1.736, 22.553], [4.888, 6.982, 22.843], [10.002, 1.537, 15.539], [9.32, -0.017, 16.844], [1.81, 6.203, 15.015], [10.103, -0.176, 20.764], [7.758, 7.575, 11.66], [1.267, 7.08, 17.409], [3.76, 4.533, 15.874], [2.736, 9.113, 19.404], [3.724, 9.822, 10.95], [5.254, -0.193, 16.392], [5.105, 6.566, 13.336], [6.862, 8.138, 19.564], [3.53, 6.768, 16.595], [7.026, 7.356, 17.372], [5.745, 0.12, 11.673], [3.862, 1.637, 12.657], [3.087, 3.178, 19.274], [7.112, 5.152, 20.554], [10.358, 7.09, 15.43], [1.923, 0.474, 15.279], [7.258, 5.333, 18.42], [7.496, 9.252, 13.029], [3.304, 9.439, 15.59], [8.062, 3.3, 15.991], [1.506, 8.817, 11.322], [7.493, 9.703, 16.786]]}, "run_times": ["melt and quench of 2 cells with the learned potential PET-MAD, 64 runs (166 atoms): 2,301 to 6,951 s each on 4 vCPUs (AMD EPYC, Intel Xeon).", "r²SCAN relaxation in VASP, 128 runs (166 atoms): 1,410 to 22,341 s each on 16 vCPUs (AMD EPYC, Intel Xeon).", "HSE06 single point in VASP, 4 runs (166 atoms): 1,555 to 2,785 s each on 16 vCPUs (AMD EPYC, Intel Xeon)."]}